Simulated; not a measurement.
{"formula": "CaRuSn2", "space_group": "Cmcm", "property": "Mössbauer parameters", "of": {"nucleus": "99Ru"}, "method": {"name": "r²SCAN", "program": "dft", "known_error": "In our tests its isomer shifts missed 11 measured ones by 0.06 mm/s on average, of a range of 1.9."}, "notes": ["The parameters are for atoms at rest. Velocities are for the γ ray of 89.4 keV. The coupling is eQVzz, for the excited level's tabulated quadrupole moment Q of +231 mb (Stone, IAEA, INDC(NDS)-0833, 2021).", "The isomer shift is against Ru metal, from the density at the nucleus by a straight line that is fitted to the measured shifts of 11 sites. Four of those are complex ions, which we calculated in salts of our own choice. We haven't compared this nucleus's calculated couplings with measured ones.", "Spin–orbit coupling is left out, which can move the gradients at and beside Sn. In our tests it moved some heavy elements' by next to nothing, and Bi's in Bi₂Se₃ by over half."], "values": {"sites": {"Ru": {"isomer_shift_mm_per_s": -0.45, "quadrupole_coupling_mm_per_s": -0.15, "Vzz_1e21_V_per_m2": -1.95, "asymmetry": 0.32, "Vzz_axis": "along a"}}}, "structure": {"cell": {"a": 4.309, "b": 10.938, "c": 7.585}, "sites": [["Ca", "4c", 0, 0.0641, 0.25], ["Ru", "4c", 0, 0.7878, 0.25], ["Sn", "8f", 0, 0.3519, 0.0476]], "relaxed_in": "r²SCAN", "starting_structure": "a calculated one from the Alexandria database"}, "ground_state": {"method": "r²SCAN", "program": "dft", "energy_above_hull_meV_per_atom": 14, "magnetic_order": "none"}, "notes_on_the_results": {"notes": ["By Löwdin's projections, Ru's d orbitals hold 7.68 electrons, and dxy + dx²−y² − (dxz + dyz)/2 − dz² is −0.01, with z along the axis of Vzz. These counts move charge from anions to cations, so they compare only between sites with like neighbours, and to about 0.03 electron. A positive imbalance makes Vzz more positive, but uneven p orbitals, which aren't counted, often outweigh it."]}, "run_times": {"this_property": ["r²SCAN single point with electric field gradients, 2 runs (8 atoms): 12 s (1,080 k-points) and 19 s (2,240 k-points) on 16 vCPUs (AMD EPYC).", "r²SCAN single point (8 atoms, 540 k-points): 19 s on 4 vCPUs (AMD EPYC).", "Together these used 9.5 vCPU-minutes."]}}